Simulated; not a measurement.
{"formula": "Sm2Mo2O7", "space_group": "I4_1/a", "property": "infrared spectrum", "method": {"name": "r²SCAN+U (U = 2.7 eV on Mo), from the harmonic vibrations at Γ and the Born charges, with those charges from Berry phases, and with the electronic permittivity in HSE06", "program": "our DFT code", "known_error": "In our tests of r²SCAN on 200 measured infrared and Raman lines of 41 crystals, half of the frequencies were within 1.6% and nine in ten within 7%, soft ones worst, but no intensity was compared with a measurement; none of those tests used our PAW files with 4f in the core or was on a magnet."}, "notes": ["In our tests HSE06's electronic permittivity was 5% below the measured one in MnO, and 7 to 25% below PBEsol+U's in four oxides.", "By symmetry, the optical modes are 4Ag + 5Bg + 6Eg, seen in Raman spectra alone; 10Au + 11Eu, seen in infrared spectra alone; and 10Bu, seen in neither.", "Only a few kinds of bond are examined in naming a mode's motion, so it may also stretch others.", "The lines are at their harmonic, transverse frequencies. Stability away from Γ wasn't calculated. Intensities are areas, averaged over directions and for a mole of the formula as it's written. A relative one has the largest as 100, and is null where symmetry forbids the line. Brackets give the direction of the field that is absorbed. Only the main shares of the kinetic energy are given.", "The remaining notes are on the crystal's structure and ground state.", "Sm is calculated as trivalent, with its 4f electrons held in the core, so their moment and levels are left out. Its PAW file is pslibrary's, regenerated with an added f projector that was set by agreement with VASP.", "Sm's empty 4f level may really lie below the conduction band, and narrow the gap.", "The gap in r²SCAN+U may be too narrow, but a U on Mo or W can also open a gap in a crystal that is really a metal.", "r²SCAN+U can choose the wrong magnetic order, or give one to a crystal that really has none.", "With a U, an order of the d orbitals can distort a crystal far more than it really does."], "structure": {"origin_choice": 2, "cell": {"a": 7.381, "c": 10.414}, "sites": [["Sm", "8c", 0, 0, 0], ["Mo", "8d", 0, 0, 0.5], ["O", "4a", 0, 0.25, 0.125], ["O", "8e", 0, 0.25, 0.4164], ["O", "16f", 0.2081, 0.0383, 0.6322]], "relaxed_in": "r²SCAN+U (U = 2.7 eV on Mo)", "starting_structure": "a calculated one from the Materials Project"}, "values": {"infrared_active_lines": 21, "strongest_line_cm-1": 385, "its_intensity_km_per_mol": 3974, "total_intensity_km_per_mol": 13208, "highest_polar_longitudinal_frequency_cm-1": 666, "lines": [{"frequency_cm-1": 50, "symmetry": "Eu (⊥ c)", "relative_intensity": 0, "raman_active": false, "kinetic_energy": "Sm 97%"}, {"frequency_cm-1": 54, "symmetry": "Bu", "relative_intensity": null, "raman_active": false, "kinetic_energy": "Sm 99%"}, {"frequency_cm-1": 83, "symmetry": "Au (∥ c)", "relative_intensity": 3, "raman_active": false, "kinetic_energy": "Sm 86%"}, {"frequency_cm-1": 84, "symmetry": "Bu", "relative_intensity": null, "raman_active": false, "kinetic_energy": "Sm 86%"}, {"frequency_cm-1": 106, "symmetry": "Eu (⊥ c)", "relative_intensity": 10, "raman_active": false, "kinetic_energy": "Sm 50%, Mo 37%"}, {"frequency_cm-1": 108, "symmetry": "Au (∥ c)", "relative_intensity": 5, "raman_active": false, "kinetic_energy": "Sm 47%, Mo 39%"}, {"frequency_cm-1": 135, "symmetry": "Eu (⊥ c)", "relative_intensity": 3, "raman_active": false, "kinetic_energy": "Sm 69%, Mo 22%"}, {"frequency_cm-1": 136, "symmetry": "Au (∥ c)", "relative_intensity": 0, "raman_active": false, "kinetic_energy": "Sm 86%"}, {"frequency_cm-1": 157, "symmetry": "Eu (⊥ c)", "relative_intensity": 2, "raman_active": false, "kinetic_energy": "Mo 74%, Sm 16%"}, {"frequency_cm-1": 162, "symmetry": "Bu", "relative_intensity": null, "raman_active": false, "kinetic_energy": "Mo 78%, O 21%"}, {"frequency_cm-1": 186, "symmetry": "Au (∥ c)", "relative_intensity": 3, "raman_active": false, "kinetic_energy": "O 51%, Mo 44%"}, {"frequency_cm-1": 214, "symmetry": "Bu", "relative_intensity": null, "raman_active": false, "kinetic_energy": "Mo 54%, O 36%"}, {"frequency_cm-1": 228, "symmetry": "Eg", "relative_intensity": null, "raman_active": true, "kinetic_energy": "O 100%"}, {"frequency_cm-1": 230, "symmetry": "Eu (⊥ c)", "relative_intensity": 15, "raman_active": false, "kinetic_energy": "Mo 57%, O 40%"}, {"frequency_cm-1": 242, "symmetry": "Au (∥ c)", "relative_intensity": 3, "raman_active": false, "kinetic_energy": "Mo 65%, O 26%"}, {"frequency_cm-1": 244, "symmetry": "Bu", "relative_intensity": null, "raman_active": false, "kinetic_energy": "Sm 67%, Mo 17%, O 16%"}, {"frequency_cm-1": 257, "symmetry": "Ag", "relative_intensity": null, "raman_active": true, "kinetic_energy": "O 100%"}, {"frequency_cm-1": 275, "symmetry": "Eu (⊥ c)", "relative_intensity": 0, "raman_active": false, "kinetic_energy": "O 87%"}, {"frequency_cm-1": 289, "symmetry": "Au (∥ c)", "relative_intensity": 0, "raman_active": false, "kinetic_energy": "O 88%"}, {"frequency_cm-1": 299, "symmetry": "Bg", "relative_intensity": null, "raman_active": true, "kinetic_energy": "O 100%"}, {"frequency_cm-1": 299, "symmetry": "Bu", "relative_intensity": null, "raman_active": false, "kinetic_energy": "Mo 73%, Sm 24%"}, {"frequency_cm-1": 308, "symmetry": "Eu (⊥ c)", "relative_intensity": 20, "raman_active": false, "kinetic_energy": "O 73%, Mo 23%"}, {"frequency_cm-1": 320, "symmetry": "Ag", "relative_intensity": null, "raman_active": true, "kinetic_energy": "O 100%"}, {"frequency_cm-1": 322, "symmetry": "Eg", "relative_intensity": null, "raman_active": true, "kinetic_energy": "O 100%"}, {"frequency_cm-1": 329, "symmetry": "Bu", "relative_intensity": null, "raman_active": false, "kinetic_energy": "O 83%"}, {"frequency_cm-1": 362, "symmetry": "Bg", "relative_intensity": null, "raman_active": true, "kinetic_energy": "O 100%"}, {"frequency_cm-1": 364, "symmetry": "Au (∥ c)", "relative_intensity": 57, "raman_active": false, "kinetic_energy": "O 53%, Mo 38%"}, {"frequency_cm-1": 385, "symmetry": "Eu (⊥ c)", "relative_intensity": 100, "raman_active": false, "kinetic_energy": "O 75%, Mo 18%"}, {"frequency_cm-1": 393, "symmetry": "Bu", "relative_intensity": null, "raman_active": false, "kinetic_energy": "O 80%"}, {"frequency_cm-1": 402, "symmetry": "Bg", "relative_intensity": null, "raman_active": true, "kinetic_energy": "O 100%"}, {"frequency_cm-1": 410, "symmetry": "Eg", "relative_intensity": null, "raman_active": true, "kinetic_energy": "O 100%"}, {"frequency_cm-1": 425, "symmetry": "Au (∥ c)", "relative_intensity": 0, "raman_active": false, "kinetic_energy": "O 84%"}, {"frequency_cm-1": 431, "symmetry": "Bu", "relative_intensity": null, "raman_active": false, "kinetic_energy": "O 62%, Mo 36%", "motion": "stretches Mo–O"}, {"frequency_cm-1": 436, "symmetry": "Eu (⊥ c)", "relative_intensity": 31, "raman_active": false, "kinetic_energy": "O 86%", "motion": "stretches Mo–O"}, {"frequency_cm-1": 451, "symmetry": "Au (∥ c)", "relative_intensity": 9, "raman_active": false, "kinetic_energy": "O 65%, Mo 34%", "motion": "stretches Mo–O"}, {"frequency_cm-1": 497, "symmetry": "Ag", "relative_intensity": null, "raman_active": true, "kinetic_energy": "O 100%"}, {"frequency_cm-1": 514, "symmetry": "Eu (⊥ c)", "relative_intensity": 42, "raman_active": false, "kinetic_energy": "O 90%", "motion": "stretches Mo–O"}, {"frequency_cm-1": 523, "symmetry": "Au (∥ c)", "relative_intensity": 25, "raman_active": false, "kinetic_energy": "O 90%", "motion": "stretches Mo–O"}, {"frequency_cm-1": 543, "symmetry": "Eg", "relative_intensity": null, "raman_active": true, "kinetic_energy": "O 100%", "motion": "stretches Mo–O"}, {"frequency_cm-1": 556, "symmetry": "Bg", "relative_intensity": null, "raman_active": true, "kinetic_energy": "O 100%"}, {"frequency_cm-1": 561, "symmetry": "Eg", "relative_intensity": null, "raman_active": true, "kinetic_energy": "O 100%"}, {"frequency_cm-1": 578, "symmetry": "Bu", "relative_intensity": null, "raman_active": false, "kinetic_energy": "O 97%", "motion": "stretches Mo–O"}, {"frequency_cm-1": 582, "symmetry": "Eu (⊥ c)", "relative_intensity": 2, "raman_active": false, "kinetic_energy": "O 97%", "motion": "stretches Mo–O"}, {"frequency_cm-1": 589, "symmetry": "Ag", "relative_intensity": null, "raman_active": true, "kinetic_energy": "O 100%", "motion": "stretches Mo–O"}, {"frequency_cm-1": 714, "symmetry": "Bg", "relative_intensity": null, "raman_active": true, "kinetic_energy": "O 100%", "motion": "stretches Mo–O"}, {"frequency_cm-1": 717, "symmetry": "Eg", "relative_intensity": null, "raman_active": true, "kinetic_energy": "O 100%", "motion": "stretches Mo–O"}]}, "ground_state": {"method": "r²SCAN+U", "program": "our DFT code", "energy_above_hull_meV_per_atom": 0, "magnetic_order_without_4f_moments": "ferromagnetic"}, "notes_on_the_results": {"notes": ["The Born charges, as means over directions and each element's atoms, are 4.08 for Sm, 5.40 for Mo and −2.71 for O. A line's dipole needn't follow from the mean Born charges, since their principal values run from 3.96 to 6.52 for Mo and from −4.31 to −1.75 for O.", "The remaining notes are on the crystal's structure and ground state.", "The crystal's relaxation began in space group Fd-3m with 22 atoms in the primitive cell, and didn't keep that symmetry.", "The gap depends on the magnetic order: on the k-points of the final runs in r²SCAN+U, an order with opposed spins at +13.8 meV per Mo has a gap about 0.3 eV wider than the given order's."]}, "run_times": {"this_property": ["Our DFT code, r²SCAN+U finite-difference Γ-point phonons with their ground state (22 atoms, 75 k-points, spin-polarised): 11 min on 16 vCPUs (AMD EPYC).", "Our DFT code, r²SCAN+U single point with Berry-phase polarisation, 18 runs (22 atoms, 5×5×5 k-mesh, spin-polarised): 19 to 76 s each on 16 vCPUs, summing to 16 min.", "Our DFT code, HSE06 single point (22 atoms, 3×3×3 k-mesh, spin-polarised): 2.4 min on 16 vCPUs (AMD EPYC).", "Our DFT code, HSE06 DFPT permittivity and Born charges with their ground state (22 atoms, 3×3×3 k-mesh, 4×4×4 k-mesh for the field's response in a reduced basis, 2×2×2 k-mesh for the exact exchange in that response, spin-polarised): 57 min on 32 vCPUs (Intel Xeon).", "Together these used 38 vCPU-hours."]}}